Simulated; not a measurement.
{"material": "amorphous SiO₂/largely crystalline HfO₂ with an oxide layer of 50% Ag and 50% Tl", "family": "dipole layers between amorphous silica and largely crystalline hafnia", "design": {"dopant": "Ag", "codopant": "Tl", "share": 50}, "added_cations_1e14_per_cm2": {"Ag": 3.63, "Tl": 3.63}, "method": "Learned potentials made this structure. NEP89 quenched the two films, and PET-MAD relaxed them, and then, with every mass set to 25 u, melted the middle of the stack at 5000 K, held it at 3200 K for 4.5 ps, cooled it to 1400 K in 9 ps and then to 100 K, and relaxed it. r²SCAN at 500 eV (PAW, Γ point, dipole correction) then relaxed it for up to 12 steps, towards 0.12 eV/Å. Atoms tagged 0 stayed where the potentials put them, and those tagged 2 moved as one body. The undoped stacks' and crystalline oxides' values were calculated beforehand in the DFT code, with the same PAW files. A threshold shift is the vacuum step of a blank, which is the same stack with a layer of HfO₂, less this stack's.", "check_against_measurements": "This method missed its check: for six elements, differences between mean shifts were 0.32 V off, where 0.25 was allowed and predicting no change gives 0.44. That supports a large change's direction, and not its size. The other quantities are unchecked. No measured shift was compared for Ag. No measured shift was compared for Tl.", "limits": "There is no silicon channel, gate metal or fixed charge, and the layer was put at the interface by hand. The potentials have no explicit long-range electrostatics. PET-MAD's energies favour large dipoles more than r²SCAN's do, so it probably exaggerates differences between layers. The slab's free faces can set its gap. The melt's height is fixed by an assumed volume for each oxide, which the added thickness mostly repeats.", "note": "This is one small glass. Its step scatters from glass to glass by 0.6 to 1.2 V, depending on the layer, so only the mean of many is a prediction. A state's shares are as the DFT code divides it among the atoms, and another division would give other shares.", "zero_of_the_shifts": "The blank only adds HfO₂ to HfO₂, which should shift nothing, yet its vacuum step lies 0.26 ± 0.05 V from that of the stack with no layer, for an unknown cause. So the zero of these shifts is unsure by about that much, and those from the blank were mostly more negative than the measured ones.", "threshold_shift_of_all_cells_V": {"mean": -0.949, "standard_error": 0.081, "cells": 123, "mean_from_the_stack_with_no_layer": -0.672}, "r2SCAN": {"vacuum_step_hafnia_less_silica_eV": 1.105, "slab_gap_eV": 1.584, "highest_filled_state_shares": {"O": 0.5, "Si": 0.0, "Hf": 0.02, "Tl": 0.03, "Ag": 0.45}, "lowest_empty_state_shares": {"O": 0.54, "Si": 0.11, "Hf": 0.0, "Tl": 0.01, "Ag": 0.33}, "threshold_shift_V": -3.104, "largest_force_left_eV_per_angstrom": 0.109, "dopants": {"Ag": {"effective_coordination_number": 2.75, "oxygen_bond_angstrom": 2.308, "share_of_its_oxygens_on_Si": 0.4, "share_of_its_oxygens_on_Hf": 0.7}, "Tl": {"effective_coordination_number": 3.13, "oxygen_bond_angstrom": 2.554, "share_of_its_oxygens_on_Si": 0.0, "share_of_its_oxygens_on_Hf": 1.0}}, "Si_O_Si_bridges": 47, "oxygens_on_one_Si": 2, "O_O_bonds": 0}, "HSE06_on_that_structure": {"vacuum_step_hafnia_less_silica_eV": 1.165, "slab_gap_eV": 2.522}, "structure_from_the_learned_potentials": {"cell_angstrom": [10.5, 10.5, 29.0], "elements": "O O O O Si O O Si O O O Si O O Si O O Si O O O O O O O O O O Si O Si O Si O O Si O Si O O O O Si O Si O O Si O O Si Si Si O O Si O O O O O Si Si O Si Si O Si Si Si O O O O O O O O O O O Hf Hf O Hf Hf O O O O O O O O O O O O O Hf O Hf O Hf O O O Hf O O O O Hf O O O O O Hf O Hf O Hf Hf Hf Hf Hf Hf Hf Hf O O O Hf Hf O O Hf O O O Hf O Hf Tl Tl O Tl Ag O Tl O Ag O Ag Ag", "tags": "101111010100111100110011010010011000100010010101010101110000000101001001112111112221212111222121222222121211122211112212112111112122122222221112111111111111", "positions_angstrom": [[1.227, 1.894, 9.959], [8.316, 8.392, 5.499], [4.705, 3.924, 11.767], [1.244, 0.311, 12.232], [1.371, 1.841, 12.777], [8.778, 4.69, 12.24], [6.318, 6.711, 5.32], [4.386, 2.307, 11.738], [1.421, 1.264, 5.574], [6.604, 0.624, 10.174], [6.534, 1.057, 5.999], [5.37, 5.598, 6.012], [4.587, 9.363, 10.393], [4.347, 5.036, 9.557], [8.55, 8.842, 11.547], [0.277, 2.92, 12.202], [9.181, 1.003, 5.64], [1.27, 0.757, 8.871], [7.765, 10.097, 12.265], [8.257, 2.118, 11.742], [0.269, 9.429, 5.775], [5.67, 9.144, 5.807], [8.104, 7.404, 12.191], [3.258, 7.413, 9.201], [2.613, 5.385, 7.615], [6.621, 5.551, 11.016], [7.86, 4.992, 8.176], [8.038, 2.604, 7.357], [5.032, 5.323, 11.01], [3.978, 0.631, 5.775], [2.709, 4.539, 6.231], [9.069, 6.175, 10.116], [3.672, 8.038, 10.65], [3.137, 3.019, 6.528], [5.168, 0.045, 8.072], [8.206, 8.943, 8.399], [1.197, 9.819, 9.673], [0.126, 0.5, 6.158], [1.202, 4.577, 5.638], [2.591, 0.856, 7.944], [2.975, 2.207, 12.541], [9.595, 8.329, 7.82], [6.825, 8.054, 6.081], [4.373, 6.781, 11.468], [2.78, 1.459, 6.443], [4.238, 1.538, 10.284], [8.992, 4.563, 5.837], [8.134, 5.962, 11.442], [10.44, 6.802, 5.846], [5.725, 1.563, 12.413], [10.389, 5.257, 6.319], [1.08, 9.55, 11.255], [3.793, 6.082, 8.456], [10.166, 8.884, 11.668], [9.461, 3.639, 9.948], [7.102, 0.987, 11.674], [3.939, 5.173, 5.343], [8.042, 10.459, 7.833], [7.034, 8.044, 7.71], [0.086, 0.824, 7.77], [4.993, 6.322, 7.412], [9.786, 8.22, 6.205], [7.77, 4.099, 6.826], [8.132, 8.871, 9.989], [9.235, 4.966, 9.046], [5.098, 0.264, 9.671], [6.305, 4.276, 6.168], [5.329, 0.082, 6.449], [9.356, 3.302, 11.544], [7.97, 1.132, 6.722], [10.423, 5.112, 7.954], [2.375, 8.517, 11.556], [3.205, 7.324, 16.14], [4.603, 3.528, 20.027], [5.81, 7.02, 23.626], [10.496, 1.473, 17.761], [7.101, 3.633, 19.256], [9.856, 0.032, 19.972], [4.863, 8.55, 17.767], [2.36, 8.72, 18.124], [8.573, 1.769, 21.863], [1.853, 8.766, 23.252], [4.439, 0.017, 22.153], [4.832, 2.154, 17.784], [9.687, 3.519, 22.153], [5.921, 5.141, 19.593], [5.851, 5.263, 21.67], [2.124, 5.368, 17.889], [7.124, 6.674, 19.174], [9.882, 6.993, 20.093], [8.252, 7.015, 23.678], [3.001, 0.016, 23.677], [3.324, 5.267, 21.864], [1.612, 9.403, 15.269], [0.56, 7.018, 23.624], [3.083, 3.707, 15.943], [5.81, 3.516, 23.628], [0.603, 8.765, 21.667], [3.001, 3.516, 23.68], [1.852, 5.266, 23.252], [8.252, 0.016, 23.676], [7.105, 8.765, 23.253], [4.737, 5.273, 17.928], [1.853, 1.764, 23.252], [4.657, 7.039, 19.988], [0.601, 5.267, 21.666], [10.078, 3.513, 20.035], [1.051, 8.892, 19.612], [9.922, 5.58, 17.889], [3.324, 1.768, 21.864], [8.575, 8.766, 21.863], [8.572, 5.267, 21.862], [8.969, 10.493, 18.059], [4.639, 10.178, 15.057], [1.897, 6.943, 19.816], [1.984, 3.312, 19.213], [8.252, 3.518, 23.68], [5.851, 1.758, 21.67], [3.327, 6.958, 18.292], [0.6, 1.758, 21.668], [3.497, 3.631, 17.898], [2.452, 0.689, 16.93], [7.104, 1.765, 23.254], [8.91, 7.214, 18.467], [5.906, 8.679, 19.413], [0.754, 5.168, 19.459], [0.833, 1.713, 19.604], [3.392, 9.437, 16.479], [4.438, 3.518, 22.156], [5.905, 1.876, 19.401], [3.001, 7.016, 23.678], [5.852, 8.764, 21.67], [5.187, 10.494, 19.933], [9.689, 0.017, 22.151], [7.104, 5.266, 23.254], [3.324, 8.766, 21.863], [0.561, 3.518, 23.622], [4.439, 7.018, 22.153], [5.811, 0.018, 23.626], [0.56, 0.017, 23.624], [1.055, 1.815, 14.358], [0.738, 0.591, 15.921], [7.419, 1.181, 18.272], [9.689, 7.017, 22.151], [6.718, 0.942, 15.466], [8.547, 3.447, 17.358], [1.962, 0.135, 19.883], [0.901, 7.198, 15.44], [0.914, 4.338, 16.058], [9.319, 10.45, 16.074], [4.478, 5.61, 15.061], [7.667, 8.967, 18.462], [3.858, 1.803, 15.219], [10.219, 8.709, 18.027], [3.467, 9.45, 13.422], [1.912, 3.745, 9.264]]}, "structure_after_r2SCAN": {"cell_angstrom": [10.5, 10.5, 29.0], "elements": "O O O O Si O O Si O O O Si O O Si O O Si O O O O O O O O O O Si O Si O Si O O Si O Si O O O O Si O Si O O Si O O Si Si Si O O Si O O O O O Si Si O Si Si O Si Si Si O O O O O O O O O O O Hf Hf O Hf Hf O O O O O O O O O O O O O Hf O Hf O Hf O O O Hf O O O O Hf O O O O O Hf O Hf O Hf Hf Hf Hf Hf Hf Hf Hf O O O Hf Hf O O Hf O O O Hf O Hf Tl Tl O Tl Ag O Tl O Ag O Ag Ag", "tags": "101111010100111100110011010010011000100010010101010101110000000101001001112111112221212111222121222222121211122211112212112111112122122222221112111111111111", "positions_angstrom": [[1.216, 1.918, 9.929], [8.316, 8.392, 5.499], [4.746, 3.92, 11.736], [1.3, 0.286, 12.208], [1.424, 1.8, 12.798], [8.811, 4.691, 12.233], [6.318, 6.711, 5.32], [4.409, 2.311, 11.725], [1.421, 1.264, 5.574], [6.627, 0.609, 10.164], [6.534, 1.057, 5.999], [5.37, 5.598, 6.012], [4.593, 9.364, 10.37], [4.353, 5.034, 9.546], [8.564, 8.835, 11.546], [0.264, 2.845, 12.256], [9.181, 1.003, 5.64], [1.27, 0.757, 8.871], [7.798, 10.099, 12.248], [8.252, 2.124, 11.699], [0.269, 9.429, 5.775], [5.67, 9.144, 5.807], [8.11, 7.398, 12.179], [3.274, 7.418, 9.182], [2.613, 5.385, 7.615], [6.653, 5.538, 10.964], [7.86, 4.992, 8.176], [8.038, 2.604, 7.357], [5.062, 5.322, 10.999], [3.978, 0.631, 5.775], [2.709, 4.539, 6.231], [9.084, 6.179, 10.103], [3.69, 8.036, 10.641], [3.137, 3.019, 6.528], [5.168, 0.045, 8.072], [8.206, 8.943, 8.399], [1.198, 9.834, 9.668], [0.126, 0.5, 6.158], [1.202, 4.577, 5.638], [2.591, 0.856, 7.944], [2.967, 2.25, 12.443], [9.595, 8.329, 7.82], [6.825, 8.054, 6.081], [4.41, 6.783, 11.434], [2.78, 1.459, 6.443], [4.267, 1.555, 10.253], [8.992, 4.563, 5.837], [8.153, 5.957, 11.439], [10.44, 6.802, 5.846], [5.734, 1.554, 12.385], [10.389, 5.257, 6.319], [1.106, 9.525, 11.253], [3.793, 6.082, 8.456], [10.18, 8.875, 11.64], [9.496, 3.65, 9.956], [7.114, 0.98, 11.672], [3.939, 5.173, 5.343], [8.042, 10.459, 7.833], [7.034, 8.044, 7.71], [0.086, 0.824, 7.77], [4.993, 6.322, 7.412], [9.786, 8.22, 6.205], [7.77, 4.099, 6.826], [8.143, 8.862, 9.982], [9.235, 4.966, 9.046], [5.117, 0.268, 9.676], [6.305, 4.276, 6.168], [5.329, 0.082, 6.449], [9.374, 3.288, 11.56], [7.97, 1.132, 6.722], [10.423, 5.112, 7.954], [2.377, 8.481, 11.511], [3.746, 6.939, 15.997], [5.131, 3.136, 19.892], [6.357, 6.613, 23.518], [11.014, 1.03, 17.66], [7.633, 3.239, 19.131], [10.386, -0.387, 19.856], [5.346, 8.193, 17.675], [2.803, 8.29, 17.94], [9.12, 1.361, 21.756], [2.4, 8.358, 23.145], [4.986, -0.39, 22.045], [5.366, 1.73, 17.66], [10.233, 3.111, 22.045], [6.46, 4.747, 19.49], [6.398, 4.856, 21.562], [2.658, 4.956, 17.778], [7.664, 6.296, 19.178], [10.434, 6.624, 19.981], [8.799, 6.607, 23.571], [3.547, -0.391, 23.569], [3.871, 4.86, 21.757], [2.065, 9.05, 15.101], [1.106, 6.611, 23.517], [3.686, 3.35, 15.82], [6.357, 3.109, 23.52], [1.149, 8.357, 21.56], [3.547, 3.109, 23.572], [2.399, 4.859, 23.144], [8.798, -0.392, 23.569], [7.652, 8.358, 23.146], [5.291, 4.896, 17.795], [2.4, 1.357, 23.145], [5.175, 6.637, 19.865], [1.148, 4.86, 21.558], [10.618, 3.108, 19.903], [1.554, 8.47, 19.497], [10.44, 5.179, 17.808], [3.87, 1.36, 21.756], [9.122, 8.358, 21.756], [9.119, 4.86, 21.755], [9.476, 10.055, 17.961], [5.14, 9.827, 14.934], [2.44, 6.548, 19.703], [2.52, 2.878, 19.077], [8.798, 3.11, 23.572], [6.398, 1.351, 21.563], [3.842, 6.567, 18.186], [1.147, 1.35, 21.561], [4.047, 3.237, 17.798], [2.951, 0.314, 16.75], [7.65, 1.357, 23.147], [9.418, 6.8, 18.383], [6.422, 8.272, 19.319], [1.284, 4.753, 19.35], [1.372, 1.289, 19.507], [3.902, 9.049, 16.373], [4.985, 3.11, 22.049], [6.43, 1.475, 19.292], [3.547, 6.609, 23.57], [6.398, 8.357, 21.562], [5.731, 10.095, 19.83], [10.236, -0.39, 22.043], [7.65, 4.859, 23.147], [3.87, 8.359, 21.755], [1.107, 3.111, 23.514], [4.985, 6.611, 22.046], [6.358, -0.39, 23.518], [1.106, -0.391, 23.517], [1.248, 1.691, 14.388], [1.188, 0.228, 15.821], [7.936, 0.763, 18.159], [10.236, 6.61, 22.043], [7.257, 0.66, 15.505], [9.143, 3.045, 17.288], [2.493, -0.297, 19.743], [1.435, 6.774, 15.401], [1.424, 3.885, 15.935], [9.789, 10.055, 15.956], [5.185, 5.233, 15.107], [8.157, 8.548, 18.325], [4.411, 1.451, 15.117], [10.712, 8.289, 17.9], [3.71, 9.392, 13.38], [1.941, 3.742, 9.28]]}, "run_times": ["melt and quench of 2 cells with the learned potential PET-MAD, 64 runs (156 atoms): 1,989 to 6,281 s each on 4 vCPUs (AMD EPYC, Intel Xeon).", "r²SCAN relaxation, 124 runs (156 atoms): 122 to 889 s each on 16 vCPUs (AMD EPYC, Intel Xeon).", "HSE06 single point, 4 runs (156 atoms): 450 to 810 s each on 16 vCPUs (AMD EPYC, Intel Xeon)."]}